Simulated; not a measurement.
{"defect": "a dangling bond on Si, backed by two Ge and one Si", "passivant": "N in place of the Si", "place": "0.6 Å into the Si₀.₇₅Ge₀.₂₅ from interface 4, the lower (001) face of Si₀.₇₅Ge₀.₂₅ under SiO₂", "stack": "HfO₂/SiO₂ on Si₀.₇₅Ge₀.₂₅(001)", "series": ["one dangling bond's passivants (at H116, a dangling bond on Si, backed by two Ge and one Si) in a stack of HfO₂/SiO₂ on Si₀.₇₅Ge₀.₂₅(001), by the passivant", "N in place of the Si on the dangling bonds in a stack of HfO₂/SiO₂ on Si₀.₇₅Ge₀.₂₅(001)"], "model": "The clean cell has 289 atoms and is 10.9 × 10.9 Å in the plane. It repeats 16 Å of Si₀.₇₅Ge₀.₂₅, 6 Å of amorphous SiO₂, 10 Å of amorphous HfO₂ and 6 Å of amorphous SiO₂, with no vacuum. The cell is a periodic stack of 16 Å of Si₀.₇₅Ge₀.₂₅(001), at Si's r²SCAN lattice in the plane, and 10 Å of amorphous HfO₂, of about 9.5 g/cm³, with 6 Å of amorphous SiO₂ between them on each side. The alloy is ordered, and its outermost plane on each face is all Si. The channel's two faces have 24 Si–O and 4 Si–H bonds, and 2 Si–Si between their own atoms. The film has just enough oxygen to close every shell. The learned potentials NEP89 and PET-MAD melted the film and cooled it over about 160 ps, with restraints that kept the faces' chosen bonds, the layers and a small dipole, and kept it from crystallising. It was chosen from several such quenches for a clean gap and a weak field in the channel, in r²SCAN, as HfO₂/SiO₂ on Si(001), whose elements were then changed. r²SCAN made and undid 12 defects in it, to let it settle, and relaxed its atoms and its period. A real interface has many local structures, and this is only one model.", "method": "Plane-wave PAW DFT in our DFT code, with waves that fade out about a cutoff of 510 eV and end at 561, the one k-point (¼, ¼, ¼) and 0.01 eV of Gaussian smearing. The meta-GGA r²SCAN and the screened hybrid HSE06 each relaxed all the atoms, at a fixed lattice. The learned potential PET-MAD, which knows no charge, relaxed 11 starts of the bare defect and 16 with the passivant, and proposed their forms. Rough neutral single points, and then the relaxed states' orbitals, suggested which charges could be stable with the Fermi level between about -1.6 and 2.5 eV on HSE06's scale below. No charge past ±4 was tried, nor past ±2 in a cell that differs from the clean one only by an O atom or an added H. r²SCAN relaxed the likeliest forms, and any that were built by rule, with the charge +1, 0 or −1 when bare and +1, 0, −1 or −2 with the passivant. HSE06 relaxed the lowest of them, and further starts. Each charge's lowest state was then solved again with a free spin and a search for lower electronic states. A charge counts only if it stays at the defect, and its periodic images are removed by this study's own solution of Komsa and Pasquarello's model for layered dielectrics. The single points are only of the charges that HSE06 holds. So small a cell can't show a shallow level. A layer's band edges are calculated apart, in the same functional on a k-mesh, and lined up by the potential at its inner atoms. They are the bulk material's, and lack a thin layer's confinement, though a monolayer's are those of the lone sheet. A crystal's have r²SCAN's shift from spin–orbit coupling, which nothing else has, and a glass's lie in the tails of its bands. No energy has vibrations or temperature.", "known_errors": "Against 10 measured activation energies of H₂'s reaction with dangling bonds and of the H's loss, with zero-point terms, HSE06 was 0.35 eV off on average (16% of their size). That missed our marks, but beat predicting no change between like cases. The others' mean misses were: HISS 0.36 eV (17%), r²SCAN 0.39 eV (18%). At the Si and Ge of a channel, its barriers counted from H₂ in the gas were on average 0.33 eV too low (21%), and its energies to free an H atom 0.48 eV too high (18%). Some of the measured barriers count from H₂ dissolved in the oxide, which could move that first error by 0.1 eV (6%) either way. Those are all in Si, SiGe, SiC or SiO₂, and no other material's, passivant's or step's energy was checked. r²SCAN's anharmonic X–H stretches were on average 2.6% from 12 measured ones, some of them on free surfaces. That failed our check, as it did no better between like cases than predicting no change. Against 10 measured levels of dangling bonds at Si and SiC under SiO₂, HSE06 was 0.58 eV off on average (28% of the gap). That failed our check, as it did no better between like cases than predicting no change. On Si its +1/0 levels were on average 0.31 eV too low (28%), and its 0/−1 levels 0.13 eV too high (12%). On SiC those of a C adatom over a second-layer C, which may not be the measured centre, were 2.01 eV too high (62%). Against 46 measured levels of main-group defects in bulk crystals, placed in the middle of such stacks' channels, HSE06 gave a value for 43, and was 0.13 eV off on average (7% of the gap). That missed our marks, but beat predicting no change between like cases. Against 24 measured levels of transition metals placed likewise, HSE06 was 0.18 eV off on average (13% of the gap). That passed our check. Against 9 measured levels in insulators, which are less surely assigned, HSE06 gave a value for 7, and was 0.54 eV off on average (8% of the insulator's calculated gap), mostly too low. That missed our marks, but beat predicting no change between like cases. Against 36 measured valence offsets at insulators, HSE06 was 0.73 eV off on average (36% of their size), mostly too low. That missed our marks, but beat predicting no change between like cases. HSE06's isotropic hyperfine couplings were a median of 22% from 9 measured ones. That missed our marks, but beat predicting no change between like cases. This stack's HSE06 barrier for holes from amorphous HfO₂ into amorphous SiO₂, as a mean over its interfaces, is 0.54 eV (53%) under the median of 2 laboratories' measurements. A 4×4 k-mesh moved r²SCAN's formation energies of seven defects by up to 0.03 eV (about 1%) in a stack on Si that is 12 Å wide, and a Si vacancy's by 0.18 eV (about 5%) in one of 11 Å. The search for forms had one round unless the method says two, and it can miss a lower one, above all in a glass. After one round, a harder search put some charge over 0.1 eV lower in r²SCAN in 18 of 70 random defects, by 0.55 eV on average (19% of those formation energies) and up to 1.3. After two, a third round did so in 8 of 50 others, by 0.47 eV on average (23% of those formation energies) and up to 1.0. A state with fewer than two unpaired electrons had our DFT code's light search for lower electronic states, and its standard one lowered none of 180 such states. In 139 defects, VASP's r²SCAN levels on the same structures differed by 0.02 eV on average (0.8% of the first layer's HSE06 gap). In 73 cases drawn at random, a wider search from another seed found a passivated form over 0.1 eV lower in r²SCAN for 21, by up to 3.44 eV (74% of its binding energy). In 69 cases, VASP's r²SCAN binding energy on the same structures differed by 0.03 eV on average (0.5%).", "notes": ["Bare: At a level outside the gap of Si₀.₇₅Ge₀.₂₅, one of the two charges would in time give its carrier to those bands. It stays at the defect here, since this thin cell's gap is wider or its own atoms hold it.", "With the passivant: None of the other charges that were tried gave HSE06 a deep level in that range. This cell can't show a shallow level."], "conventions": "Edges, levels and orbitals count from each functional's own valence edge of Si₀.₇₅Ge₀.₂₅, where that layer comes nearest to the bare defect. A built-in field makes that edge vary with depth, which moves any energy that changes the charge. A binding energy is what it takes to remove the passivant, and a reaction energy is negative where passivation gives energy off. A solid element has its r²SCAN structure, a dense k-mesh, and no spin unless it's Cr, Mn, Fe, Co or Ni. An energy at an edge or at mid-gap has the Fermi level there in Si₀.₇₅Ge₀.₂₅, and each defect in its lowest held charge. Atoms keep their numbers in the clean stack, added ones follow those, and z runs across the layers. Each near atom is at its periodic image nearest the defect, so a bond may cross the cell's edge. An IAO charge is an atom's charge in our DFT code's intrinsic atomic orbitals.", "band_edges_eV": {"HSE06": {"Si₀.₇₅Ge₀.₂₅": {"valence": 0.0, "conduction": 0.91}, "amorphous HfO₂": {"valence": -3.5, "conduction": 2.05}, "amorphous SiO₂": {"valence": -4.07, "conduction": 3.4}}, "HISS": {"Si₀.₇₅Ge₀.₂₅": {"valence": 0.0, "conduction": 1.17}, "amorphous HfO₂": {"valence": -3.94, "conduction": 2.42}, "amorphous SiO₂": {"valence": -4.61, "conduction": 3.93}}, "TASK": {"Si₀.₇₅Ge₀.₂₅": {"valence": 0.0, "conduction": 0.84}, "amorphous HfO₂": {"valence": -3.25, "conduction": 2.07}, "amorphous SiO₂": {"valence": -3.86, "conduction": 4.64}}, "r²SCAN": {"Si₀.₇₅Ge₀.₂₅": {"valence": 0.0, "conduction": 0.57}, "amorphous HfO₂": {"valence": -2.99, "conduction": 1.46}, "amorphous SiO₂": {"valence": -3.46, "conduction": 2.9}}, "G₀W₀ from HSE06, in the bulk crystal, on HSE06's scale, with no like correction to the defect's levels": {"known_error": "G₀W₀'s edges aren't shown to be better than the hybrids'. It has no vertex terms or vibrations, its gap of Si is 1.41 eV, or 26% over the 1.12 measured at room temperature, and a start from r²SCAN made seven crystals' gaps 6 to 15% narrower.", "Si₀.₇₅Ge₀.₂₅": {"valence": -0.55, "conduction": 0.63}}}, "reaction_energy_at_mid-gap_eV": {"exchanging atoms with N₂ molecules and Si": {"HSE06": -0.48, "HISS": -0.36, "r²SCAN": -0.48}}, "effect on the gap of Si₀.₇₅Ge₀.₂₅": {"bare, it has a deep level in the gap; with the passivant, it is neutral across the gap": ["HSE06", "HISS", "r²SCAN"]}, "lowest_held_charges_as_the_Fermi_level_rises_through_that_gap": {"bare": {"HSE06": ["0", "−1"], "HISS": ["0", "−1"], "TASK": ["0", "−1"], "r²SCAN": ["0", "−1"]}, "passivated": {"HSE06": ["0"], "HISS": ["0"], "r²SCAN": ["0"]}}, "charge_transition_levels_eV": {"bare": {"+1/0": {"HSE06": -0.3, "HISS": -0.25, "TASK": -0.45}, "0/−1": {"HSE06": 0.49, "HISS": 0.81, "TASK": 0.43, "r²SCAN": 0.28}}, "passivated": "No deep level was found."}, "agreement_of_the_functionals": {"all_give_the_reaction_with_the_elements_one_sign": true, "all_give_one_effect_on_the_gap": true}, "bare_at_mid-gap_in_HSE06": [{"charge": "0", "net_spin_moment_mu_B": 1, "atoms": [{"atom": "Si6", "bonds_angstrom": {"Ge16": 2.363, "Ge9": 2.365, "Si5": 2.393}, "bond_angles_degrees": [103.6, 106.4, 109.9], "iao_charge": -0.01, "iao_charge_in_the_clean_stack": 0.11}], "largest_move_of_a_host_atom_angstrom": {"within 5 Å": 0.12, "beyond": 0.08}, "hirshfeld_spins": {"Si6": 0.55}, "hyperfine_couplings_MHz": [{"atom": "Si6", "isotope": "Si-29", "isotropic": -297.1, "principal_values": [-434.2, -229.7, -227.4]}, {"atom": "Si21", "isotope": "Si-29", "isotropic": -46.2, "principal_values": [-53.0, -43.4, -42.1]}, {"atom": "Si22", "isotope": "Si-29", "isotropic": -39.2, "principal_values": [-46.0, -36.2, -35.3]}, {"atom": "Si5", "isotope": "Si-29", "isotropic": -11.0, "principal_values": [-23.6, -5.5, -3.7]}], "localised_orbitals": [{"eV": -0.62, "spin": "up", "filling": 1.0, "share_on_the_near_atoms": 0.65, "largest_shares": {"Si6": 0.32, "Ge16": 0.05, "Si21": 0.05}}, {"eV": 0.89, "spin": "down", "filling": 0.0, "share_on_the_near_atoms": 0.74, "largest_shares": {"Si6": 0.39, "Si5": 0.07}}], "included_correction_for_periodic_images_eV": 0.0}], "passivated_in_HSE06": [{"charge": "0", "net_spin_moment_mu_B": 0, "atoms": [{"atom": "N290", "bonds_angstrom": {"Si5": 1.781, "Ge9": 1.949, "Ge16": 1.959}, "bond_angles_degrees": [113.3, 115.5, 118.3], "iao_charge": -0.91}], "new_bonds_angstrom": {"Si5–N290": 1.78, "Ge9–N290": 1.95, "Ge16–N290": 1.96}, "largest_move_of_a_host_atom_angstrom": {"within 5 Å": 0.47, "beyond": 0.21}, "included_correction_for_periodic_images_eV": 0.0, "near_atoms_angstrom": {"N290": [0.0, 0.0, 0.0], "Si5": [-1.21, -1.28, -0.26], "Ge9": [1.7, -0.59, 0.74], "Ge16": [-0.61, 1.72, 0.72], "O115": [-1.59, -1.81, -1.78], "Si21": [-2.09, 0.72, 2.26], "Si22": [0.78, -2.11, 2.29], "Si13": [-3.27, -0.55, 0.69], "Si14": [-0.44, -3.29, 0.7], "Si30": [-0.65, -0.67, 3.51], "Si1": [3.43, -1.57, -0.6], "O111": [2.73, -1.71, -2.08], "Si7": [-1.67, 3.5, -0.54], "O161": [-1.22, -0.26, -3.73], "Si24": [0.84, 3.31, 1.96], "Ge17": [3.35, 0.83, 1.98], "O276": [1.54, -0.01, -3.81]}}], "charges_tried_and_not_held_with_the_passivant": {"HSE06": {"+1": "a hole lay in the stack's own filled states, wholly or in part"}, "r²SCAN": {"+1": "a hole lay in the stack's own filled states, wholly or in part", "−1": "an electron lay in the stack's own empty states, wholly or in part", "−2": "an electron lay in the stack's own empty states, wholly or in part"}}, "run_times": ["r²SCAN relaxation in our DFT code, 12 runs (288 to 289 atoms): 196 to 680 s each on 16 vCPUs (AMD EPYC, AMD EPYC 9R45, Intel Xeon 6975P-C).", "search of the defect's forms with the learned potential PET-MAD, 2 runs (288 atoms): 180 to 442 s each on 16 vCPUs (AMD EPYC).", "r²SCAN single point with a search for lower states in our DFT code, 7 runs (288 to 289 atoms): 196 to 568 s each on 32 vCPUs (AMD EPYC).", "r²SCAN rough single points on the proposed forms in our DFT code, 3 runs (288 atoms): 126 to 303 s each on 16 vCPUs (AMD EPYC, Intel Xeon 6975P-C).", "r²SCAN relaxation in our DFT code, 7 runs (288 atoms): 170 to 1,835 s each on 32 vCPUs (AMD EPYC, Intel Xeon).", "HSE06 relaxation in our DFT code, 3 runs (288 to 289 atoms): 642 to 2,935 s each on 32 vCPUs (AMD EPYC, AMD EPYC 9755, Intel Xeon).", "HSE06 single point with a search for lower states in our DFT code, 4 runs (288 to 289 atoms): 74 to 87 s each on one H200.", "HSE06 relaxation in our DFT code, 2 runs (288 atoms): 27 to 47 s each on one H200.", "HSE06 relaxation in our DFT code (288 atoms): 37 s on one H100.", "HISS single point with a search for lower states in our DFT code, 3 runs (288 atoms): 84 to 104 s each on one H200.", "HISS single point with a search for lower states in our DFT code, 2 runs (288 to 289 atoms): 99 to 105 s each on one H100.", "TASK single point with a search for lower states in our DFT code, 4 runs (288 to 289 atoms): 206 to 634 s each on 32 vCPUs (AMD EPYC).", "HSE06 single point with a search for lower states in our DFT code (288 atoms): 90 s on one H100."]}